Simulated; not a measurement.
{"formula": "Sr3(PO4)2", "space_group": "R-3m", "property": "the elastic constants, and the bulk, shear and Young's moduli", "method": {"name": "small strains, starting from the crystal as relaxed in MS2", "program": "VASP 6.6.1", "run_in": "MS2", "as_run": ["VASP strained the relaxed crystal, in MS2."], "in_general": "The cell is strained slightly along each independent direction, its atoms are relaxed, and the elastic constants are read from the stresses, in the ground state's own method and magnetic order. The moduli are Hill's means for a dense polycrystal at 0 K. They say how a perfect crystal gives at first, and nothing of when it yields or breaks. Our DFT code, VASP or ABINIT gives the forces and stresses, and our own scripts fit the constants to them. Outside our DFT code they also relax the atoms, and they correct VASP's stress for its cutoff."}, "notes": ["VASP strained the relaxed crystal, in MS2."], "values": {"bulk_modulus_in_GPa": 95, "shear_modulus_in_GPa": 49, "Young's_modulus_in_GPa": 126}, "structure": {"cell": {"a": 5.38, "c": 19.832}, "sites": [["Sr", "3a", 0, 0, 0], ["Sr", "6c", 0, 0, 0.2069], ["P", "6c", 0, 0, 0.4069], ["O", "6c", 0, 0, 0.3298], ["O", "18h", 0.1563, 0.8437, 0.5666]], "relaxed_in": "MS2", "starting_structure": "a measured one from the Crystallography Open Database"}, "notes_on_the_results": {"notes": ["Elastic constants in GPa (atoms relaxed under strains of about 1%, x along a and y in the plane of a and b): C₁₁ = 158, C₁₂ = 64.9, C₁₃ = 53.9, C₃₃ = 198, C₄₄ = 46.7, C₁₄ = −10.9.", "A polycrystal, by Hill's mean: bulk modulus 95.3 GPa, shear modulus 49.1 GPa, Young's modulus 126 GPa, Poisson's ratio 0.28."]}, "run_times": {"this_calculation": ["The learned potential PET-OMat, finite-difference Hessian to precondition DFT's relaxation, 5 runs (13 atoms): 11 to 13 s each on 4 vCPUs (AMD EPYC), summing to 59 s.", "VASP, MS2 relaxation in a fixed cell for the elastic constants, 5 runs (13 atoms, 128 k-points): from 3.9 min (2 steps) to 6.7 min (5 steps) on 16 vCPUs, summing to 26 min.", "Together these used 6.9 vCPU-hours."]}}